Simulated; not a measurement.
{"reaction": "[Ru(C₂H₈N₂)₂(H₂O)₂]³⁺ ⇌ [Ru(C₂H₈N₂)₂(OH)(H₂O)]²⁺ + H⁺", "what": "Loss of a proton from Ru(III) with 2 × ethylenediamine, at a net charge of +3", "ligand": {"name": "ethylenediamine", "as_a_neutral_molecule": "C₂H₈N₂", "SMILES_without_its_movable_protons,_and_with_its_donors_numbered": "[NH2:1]CC[NH2:2]"}, "about": "An equilibrium in water at 25 °C and infinite dilution, of the sort that decides what wet etches, cleans and polishes dissolve and keep in solution. A complex here has one central atom, and is given in its lowest form found, with whatever number of bound waters that has. Ions and ligands are crossed to fill series, so many of these species would really precipitate, polymerise or react further, or form too slowly to be seen, and none of that is considered.", "series": ["Loss of a proton from M(III) with 2 × ethylenediamine, at a net charge of +3", "Loss of a proton from Ru(III) with 2 × L, at a net charge of +3", "Loss of a proton from Ru(III) with n × ethylenediamine, at a net charge of +3", "Loss of a proton from Ru(III) with 2 × ethylenediamine, at a net charge of q"], "method": {"solvent": "There are two models of the water, both inside a continuum. The fuller one gives each solute 12 explicit outer waters, beyond any that are bound to its centre. The other has no outer waters. The continuum has no hydrogen bonds, and hydrates small or highly charged ions too weakly, so without outer waters a reaction that neutralises charge is often too favourable by many powers of ten.", "structures": "The learned potential OrbMol-v2, with a cheap continuum and corrections from DFT, searched the number of bound waters, the donors, the protons' places, the shape and the conformation. The lowest forms were then relaxed in B3LYP-D4 by PySCF, in C-PCM water with SMD's radii, with def2-SVP on H to F, def2-TZVP on heavier atoms (less the main groups' f functions), and diffuse functions on N, chalcogens and halogens. They were ranked by their free energy in ωB97M-V, the main method, less 8 kJ/mol for each bound water, which is our estimate of its gain from outer waters. The lowest was given outer waters, as were any close second and any likely form with one or two more bound waters, which may last only among outer ones. The lowest of those was then taken, by that method and the potential's vibrations, or by DFT's own where those were in doubt. It's used in every method. The model with no outer waters uses the form from which that cluster was begun, which needn't be its own lowest. Except under its clusters, a species is described below as it is with no outer waters.", "outer_waters": "The learned potential searched about 250 arrangements of the outer waters on that form, and B3LYP-D4 relaxed the whole of the likeliest cluster in which the solute keeps its protons and ligands. Its vibrations are from one-sided differences of DFT's forces, less the potential's estimate of their anharmonic error. A solute X has the chemical potential of X(H₂O)₁₂, less that of (H₂O)₁₂ at a twelfth of the liquid's concentration. One minimum so stands for the liquid's many arrangements. Bound waters may come off as it relaxes, which leaves more than 12 outer ones, and those further ones are subtracted at water's own chemical potential. The solute's conformation isn't searched again among the waters, so it may keep an inner hydrogen bond that they would really open. A free ligand, or an ion with only water's ligands, usually has the mean of two or three independent searches. Any CCSD(T) value with outer waters is ωB97M-V's, plus what CCSD(T) changes in the reaction without them, in which each proton is for this counted as H₃O⁺ less H₂O. There is none if a species has another form among the waters.", "free_energies": "All methods share the terms for nuclear motion: a rigid rotor with B3LYP-D4's unscaled harmonic vibrations, from differences of its forces, with Grimme's free-rotor entropy for modes under about 100 cm⁻¹. Small imaginary wavenumbers, which waters' nearly free turns often give, count as real. The terms include the spin's multiplicity and the symmetry number, which for a complex and its clusters is that of its donors on the nearest ideal polyhedron, halved if it's chiral and its ligand isn't. A linear complex has the whole molecule's, if that is larger. Other forms, conformers and orbital degeneracy aren't counted. Solutes are at 1 mol/L, and water is the pure liquid.", "energies": "Final energies are single points by PySCF, in the def2-TZVPD basis with density fitting, in SMD's continuum of water at 25 °C, with SMD18's radii for Br and I and at least 2 Å for each metal. Elements past Kr have def2's scalar-relativistic core potentials, and there is no other relativity, no spin–orbit coupling and no counterpoise correction. The second continuum is C-PCM, with 1.2 times the van der Waals radii (1.32 Å for H, and at least 2.4 Å for metals) and no surface tensions. The values in a vacuum are on the same structures. There most ions with two or more negative charges don't bind their last electrons, which only the basis holds in. Open shells are unrestricted. Several fillings of the centre's open shell were tried where its levels lie close.", "water": "With outer waters, a water molecule's chemical potential is the step from (H₂O)₁₂ to (H₂O)₁₃, by the means of about 16 searches of each. Without them, it's that of one molecule in the continuum, at 55.34 mol/L.", "protons": "With outer waters, the proton's chemical potential is calculated, as the step from (H₂O)₁₂ to H⁺(H₂O)₁₂. Without them it isn't calculated: its hydration free energy is −1112.5 kJ/mol, which Tissandier and colleagues derived from measurements (as given by Kelly, Cramer and Truhlar, J. Phys. Chem. B 111, 408).", "properties": "Charges, spins and Wiberg's bond orders are of ωB97M-V's orbitals in SMD, in intrinsic atomic orbitals that are built on the free atoms' Hartree–Fock orbitals. The frontier levels are that calculation's too, where the lowest empty one is often a diffuse state, and the dipole is about the centre of mass.", "tests": "Of 464 species that were searched again with twice the starts, 13 came out over 14 kJ/mol lower with outer waters, which is 2.5 powers of ten in a constant, and 13 as much higher. The largest fall was 25 kJ/mol. Of 925 searches of outer waters on ions that had several, 1 ended over 25 kJ/mol above their middle one, or the lower of two. Such a stray is left out, but wouldn't be noticed in a complex with a ligand, which nearly always has only one. In 189 reactions with no outer waters, ωB97M-V/def2-QZVPPD was 2.9 kJ/mol from the main method on average (4.2% of their free energies' mean size). In 189 reactions with no outer waters, ωB97M-V by Psi4 was 0.9 kJ/mol from the main method on average (1.3% of their free energies' mean size).", "runs": "The runs below include those on rival forms, whose warnings needn't apply to the forms that are used."}, "results": [{"model": "with 12 outer waters", "equation": "[Ru(C₂H₈N₂)₂(H₂O)₂]³⁺ ⇌ [Ru(C₂H₈N₂)₂(OH)(H₂O)]²⁺ + H⁺", "known_error": "Against 183 pKa values of complexes and oxoacids that were measured, or follow from measured constants, ωB97M-V's values with 12 outer waters were 1.6 powers of ten off on average (26% of their mean size), with a mean error of −0.3. The other methods' average misses were: PBE0-D3(BJ) 2.2, r²SCAN-D4 2.6, CCSD(T) 2.1 (on 81). Between like-charged cases that differ only in the ion or the ligand, the 1548 changes were off by 55% of their measured mean size, and 90% of the 1221 of a power of ten or more had the right sign. Within one oxidation state, the 563 changes were off by 80% of their measured mean size, and 85% of the 362 of a power of ten or more had the right sign. The check of ωB97M-V, whose marks were 2 powers of ten, 50% and 85%, was missed. For the 15 with this case's charges, the mean error was −0.6, with a standard deviation of 1.4. For the 3 with this ion, the mean error was −2.0. Too few have this ligand to give an error for those.", "scatter": "Independent searches of one solute's outer waters scatter by about 6 kJ/mol, which here is a standard deviation of about 1.4 in the value.", "pKa": {"ωB97M-V": 1.2, "PBE0-D3(BJ)": 0.5, "r²SCAN-D4": -0.6}, "agreement": "The 3 methods differ in sign, and span 1.8, or 150% of ωB97M-V's value. They share the structures and the model of the water, whose errors aren't in that spread."}, {"model": "with no outer waters", "equation": "[Ru(C₂H₈N₂)₂(H₂O)₂]³⁺ ⇌ [Ru(C₂H₈N₂)₂(OH)(H₂O)]²⁺ + H⁺", "known_error": "Against 184 pKa values of complexes and oxoacids that were measured, or follow from measured constants, ωB97M-V's values with no outer waters were 3.7 powers of ten off on average (61% of their mean size), with a mean error of −1.6. The other methods' average misses were: PBE0-D3(BJ) 3.7, r²SCAN-D4 3.6, LC-ωPBE-D3(BJ) 3.8, CCSD(T) 4.3 (on 98). Between like-charged cases that differ only in the ion or the ligand, the 1583 changes were off by 91% of their measured mean size, and 87% of the 1256 of a power of ten or more had the right sign. Within one oxidation state, the 564 changes were off by 118% of their measured mean size, and 85% of the 363 of a power of ten or more had the right sign. The check of ωB97M-V, whose marks were 2 powers of ten, 50% and 85%, was missed. For the 15 with this case's charges, the mean error was −6.8, with a standard deviation of 3.8. For the 3 with this ion, the mean error was −3.6. Too few have this ligand to give an error for those.", "pKa": {"ωB97M-V": -2.4, "PBE0-D3(BJ)": 0.0, "r²SCAN-D4": -2.2, "LC-ωPBE-D3(BJ)": 1.0}, "agreement": "The 4 methods differ in sign, and span 3.4, or 142% of ωB97M-V's value. They share the structures and the model of the water, whose errors aren't in that spread.", "in_another_continuum": {"ωB97M-V in C-PCM": -6.3}}], "free_energy's_parts_kJ_per_mol": {"ωB97M-V energy in a vacuum": 234.3, "ωB97M-V SMD solvation": 912.6, "the protons' cited hydration": -1112.5, "B3LYP-D4 nuclear motion, with spin and symmetry": -48.1, "total with no outer waters": -13.8, "ωB97M-V change to the model with outer waters": 20.8, "total with 12 outer waters": 7.0}, "species": [{"species": "[Ru(C₂H₈N₂)₂(H₂O)₂]³⁺", "spin": "doublet", "spins_tried": ["doublet"], "ωB97M-V_⟨S²⟩": 0.754, "coordination_number": 6, "shape": "octahedral", "opposite_each_other": ["H₂O and amine N of C₂H₈N₂", "H₂O and amine N of C₂H₈N₂", "amine N of C₂H₈N₂ and amine N of C₂H₈N₂"], "bonds_to_the_centre": [{"donor": "amine N of C₂H₈N₂", "B3LYP-D4_lengths_Å": [2.075, 2.075, 2.123, 2.123], "ωB97M-V_bond_orders": [0.49, 0.49, 0.4, 0.4]}, {"donor": "H₂O", "B3LYP-D4_lengths_Å": [2.095, 2.095], "ωB97M-V_bond_orders": [0.32, 0.32]}], "ωB97M-V_charges_e": {"Ru": 1.24, "C₂H₈N₂, on average": 0.66, "H₂O, on average": 0.21}, "ωB97M-V_spin_on_the_centre": 1.0, "most_positive_proton": {"on": "O", "ωB97M-V_charge_e": 0.451, "B3LYP-D4_bond_length_Å": 0.972}, "ωB97M-V_levels_eV": {"highest filled": -10.172, "lowest empty": -1.384}, "ωB97M-V_dipole_D": 3.54, "ωB97M-V_SMD_solvation_energy_kJ_per_mol": -1740.0, "B3LYP-D4_zero_point_energy_kJ_per_mol": 750.7, "symmetry_number": 1.0, "searched": {"relaxations by the learned potential": 1056, "constitutions ranked by DFT": 35, "forms that DFT began to relax": 23}, "B3LYP-D4_harmonic_wavenumbers_cm⁻¹": "95 115 132 137 142 157 186 196 204 226 246 287 316 320 332 357 372 424 436 440 454 499 526 556 565 704 726 733 754 786 798 888 889 895 896 1002 1003 1010 1012 1075 1076 1104 1107 1138 1140 1214 1216 1275 1276 1316 1316 1330 1330 1383 1384 1427 1429 1457 1459 1469 1473 1584 1585 1587 1591 1612 1616 3073 3074 3079 3079 3133 3133 3144 3145 3437 3438 3454 3456 3502 3503 3519 3519 3715 3721 3795 3801", "B3LYP-D4_atoms_Å": "Ru 0.000 0.000 0.000; N -1.376 -1.281 0.876; C -2.147 -0.581 1.946; C -2.425 0.834 1.482; N -1.135 1.445 1.063; H -0.965 -2.144 1.248; H -2.017 -1.583 0.131; H -1.524 -0.577 2.853; H -3.077 -1.125 2.163; H -3.091 0.827 0.606; H -2.903 1.424 2.277; H -0.615 1.761 1.889; H -1.310 2.288 0.507; N 1.129 -1.510 -0.976; C 2.384 -1.744 -0.211; C 2.047 -1.717 1.266; N 1.299 -0.457 1.552; H 0.585 -2.378 -1.027; H 1.350 -1.263 -1.946; H 3.084 -0.933 -0.462; H 2.846 -2.701 -0.492; H 1.390 -2.558 1.530; H 2.952 -1.770 1.887; H 0.845 -0.519 2.470; H 1.960 0.327 1.626; O -1.271 0.261 -1.644; O 1.348 1.436 -0.714; H -0.860 0.386 -2.517; H -2.039 0.857 -1.599; H 0.986 2.230 -1.143; H 2.150 1.182 -1.202", "its_clusters_with_outer_waters": [{"hydrogen_bonds_given_to_the_outer_waters": 9, "hydrogen_bonds_taken_from_them": 2, "ωB97M-V_charge_on_them_e": 0.49, "B3LYP-D4_bonds_to_the_centre_Å": {"amine N of C₂H₈N₂": [2.083, 2.086, 2.124, 2.125], "H₂O": [2.091, 2.095]}, "ωB97M-V_chemical_potential_less_that_with_no_outer_waters_kJ_per_mol": -34.1}], "the_first_cluster's_B3LYP-D4_atoms_Å": "Ru 0.000 0.000 0.000; N -1.798 -0.989 0.375; C -2.612 -0.240 1.374; C -2.443 1.244 1.110; N -0.992 1.550 1.061; H -1.685 -1.962 0.676; H -2.309 -1.040 -0.518; H -2.238 -0.500 2.373; H -3.668 -0.538 1.307; H -2.879 1.509 0.137; H -2.949 1.837 1.886; H -0.613 1.633 2.016; H -0.848 2.465 0.626; N 0.926 -1.635 -0.990; C 1.851 -2.318 -0.051; C 1.198 -2.360 1.317; N 0.760 -0.983 1.673; H 0.203 -2.296 -1.319; H 1.437 -1.344 -1.826; H 2.783 -1.737 -0.009; H 2.092 -3.333 -0.401; H 0.308 -3.005 1.301; H 1.890 -2.749 2.077; H 0.134 -1.010 2.493; H 1.574 -0.439 1.988; O -0.720 0.804 -1.796; O 1.747 1.129 -0.210; H -0.026 0.794 -2.517; H -1.079 1.742 -1.758; H 1.576 2.072 -0.506; H 2.441 0.764 -0.839; O -1.271 -3.364 -1.991; H -1.050 -3.862 -2.791; H -1.815 -2.605 -2.303; O 1.209 0.840 -3.635; H 1.356 1.807 -3.812; H 1.012 0.434 -4.492; O -1.393 3.347 -1.736; H -2.088 3.704 -1.130; H -0.525 3.627 -1.369; O 0.371 1.761 3.708; H 0.388 2.530 4.297; H 1.279 1.689 3.324; O 3.357 0.190 -2.067; H 4.144 0.718 -2.269; H 2.708 0.391 -2.783; O 1.277 3.589 -1.078; H 1.518 3.645 -2.037; H 1.740 4.318 -0.638; O -2.681 -1.045 -2.538; H -3.321 -0.843 -3.235; H -2.055 -0.291 -2.509; O 2.734 1.304 2.409; H 3.578 1.748 2.581; H 2.563 1.404 1.449; O -3.344 4.387 -0.115; H -3.998 3.710 0.118; H -2.987 4.679 0.739; O -0.628 -0.722 4.321; H -0.086 -1.140 5.006; H -0.267 0.192 4.234; O -0.983 4.371 -4.250; H -1.464 3.855 -4.915; H -1.281 4.015 -3.377; O 1.538 3.510 -3.786; H 2.221 3.930 -4.330; H 0.666 3.885 -4.082"}, {"species": "[Ru(C₂H₈N₂)₂(OH)(H₂O)]²⁺", "spin": "doublet", "spins_tried": ["doublet"], "ωB97M-V_⟨S²⟩": 0.754, "coordination_number": 6, "shape": "octahedral", "opposite_each_other": ["H₂O and OH", "amine N of C₂H₈N₂ and amine N of C₂H₈N₂", "amine N of C₂H₈N₂ and amine N of C₂H₈N₂"], "bonds_to_the_centre": [{"donor": "amine N of C₂H₈N₂", "B3LYP-D4_lengths_Å": [2.123, 2.123, 2.124, 2.125], "ωB97M-V_bond_orders": [0.39, 0.39, 0.39, 0.39]}, {"donor": "OH", "B3LYP-D4_lengths_Å": [1.939], "ωB97M-V_bond_orders": [0.73]}, {"donor": "H₂O", "B3LYP-D4_lengths_Å": [2.126], "ωB97M-V_bond_orders": [0.27]}], "ωB97M-V_charges_e": {"Ru": 1.18, "C₂H₈N₂, on average": 0.56, "OH": -0.49, "H₂O": 0.18}, "ωB97M-V_spin_on_the_centre": 0.9, "most_positive_proton": {"on": "O", "ωB97M-V_charge_e": 0.443, "B3LYP-D4_bond_length_Å": 0.971}, "ωB97M-V_levels_eV": {"highest filled": -9.17, "lowest empty": -0.294}, "ωB97M-V_dipole_D": 8.23, "ωB97M-V_SMD_solvation_energy_kJ_per_mol": -827.4, "B3LYP-D4_zero_point_energy_kJ_per_mol": 717.2, "symmetry_number": 2, "searched": {"relaxations by the learned potential": 264, "constitutions ranked by DFT": 10, "forms that DFT began to relax": 10}, "B3LYP-D4_harmonic_wavenumbers_cm⁻¹": "82 118 126 140 157 194 200 233 239 240 261 305 309 348 370 393 414 421 439 464 499 532 551 591 656 694 701 748 755 881 893 894 900 988 994 1011 1013 1023 1076 1078 1092 1100 1109 1113 1171 1182 1274 1276 1307 1308 1328 1329 1381 1381 1424 1425 1454 1457 1460 1462 1583 1584 1586 1587 1604 3064 3065 3066 3070 3120 3120 3130 3132 3458 3458 3460 3461 3524 3525 3528 3528 3731 3752 3811", "B3LYP-D4_atoms_Å": "Ru 0.000 0.000 0.000; N 2.093 -0.354 0.009; C 2.551 -0.594 1.402; C 1.841 0.391 2.310; N 0.378 0.273 2.073; H 2.577 0.462 -0.380; H 2.359 -1.143 -0.587; H 2.281 -1.626 1.672; H 3.644 -0.491 1.485; H 2.089 0.207 3.366; H 2.138 1.421 2.061; H 0.007 -0.530 2.591; H -0.106 1.092 2.452; N -0.387 -0.314 -2.063; C -1.844 -0.512 -2.275; C -2.588 0.472 -1.393; N -2.102 0.310 0.002; H -0.070 0.513 -2.579; H 0.134 -1.105 -2.453; H -2.088 -1.546 -1.985; H -2.115 -0.378 -3.333; H -2.370 1.504 -1.706; H -3.676 0.315 -1.456; H -2.368 1.124 0.562; H -2.568 -0.492 0.439; O 0.223 1.895 -0.349; O -0.274 -2.090 0.278; H 0.070 -2.529 1.074; H 0.967 2.281 0.140; H -1.132 -2.497 0.076", "its_clusters_with_outer_waters": [{"hydrogen_bonds_given_to_the_outer_waters": 8, "hydrogen_bonds_taken_from_them": 3, "ωB97M-V_charge_on_them_e": 0.18, "B3LYP-D4_bonds_to_the_centre_Å": {"amine N of C₂H₈N₂": [2.117, 2.123, 2.126, 2.127], "OH": [1.973], "H₂O": [2.093]}, "ωB97M-V_chemical_potential_less_that_with_no_outer_waters_kJ_per_mol": -20.4}], "the_first_cluster's_B3LYP-D4_atoms_Å": "Ru 0.000 0.000 0.000; N 2.065 -0.391 0.301; C 2.321 -0.599 1.746; C 1.536 0.436 2.530; N 0.117 0.388 2.087; H 2.595 0.431 -0.010; H 2.430 -1.188 -0.233; H 1.985 -1.611 2.009; H 3.395 -0.526 1.976; H 1.616 0.253 3.613; H 1.920 1.445 2.323; H -0.376 -0.354 2.597; H -0.357 1.261 2.333; N -0.124 -0.407 -2.074; C -1.542 -0.426 -2.519; C -2.315 0.628 -1.748; N -2.061 0.435 -0.298; H 0.378 0.334 -2.572; H 0.331 -1.293 -2.340; H -1.946 -1.425 -2.306; H -1.615 -0.250 -3.603; H -1.963 1.634 -2.016; H -3.391 0.568 -1.975; H -2.339 1.277 0.215; H -2.644 -0.328 0.059; O 0.385 1.899 -0.372; O -0.498 -1.992 0.405; H 0.237 -2.680 0.446; H 1.275 2.169 -0.064; H -1.253 -2.424 -0.086; O -0.224 -4.981 -1.425; H -0.157 -5.933 -1.590; H 0.335 -4.793 -0.632; O 1.361 -3.991 3.259; H 2.061 -3.447 3.686; H 0.542 -3.452 3.336; O -1.563 3.360 0.780; H -1.870 4.008 0.130; H -0.813 2.884 0.333; O 3.135 2.458 -0.009; H 3.499 3.081 0.636; H 3.247 2.891 -0.892; O 3.125 -2.789 -1.167; H 3.968 -3.161 -1.465; H 2.491 -2.903 -1.918; O 1.301 -3.894 0.549; H 2.119 -3.573 0.104; H 1.472 -3.973 1.524; O 3.161 3.550 -2.528; H 2.249 3.249 -2.773; H 3.753 3.107 -3.155; O 0.621 2.618 -2.916; H -0.070 3.248 -3.171; H 0.442 2.396 -1.957; O -0.915 -2.359 3.164; H -1.782 -2.678 3.454; H -0.966 -2.309 2.186; O -2.385 -3.410 -0.834; H -1.741 -4.112 -1.091; H -2.973 -3.828 -0.187; O 1.044 -3.037 -2.914; H 0.558 -3.802 -2.523; H 1.136 -3.235 -3.858; O 3.328 -2.422 4.506; H 2.932 -1.550 4.664; H 4.054 -2.242 3.889"}], "run_times": ["a search by a learned potential (OrbMol-v2, with a cheap continuum), with single points by B3LYP-D4 in C-PCM water in PySCF, 2 runs (37 atoms): 692 to 1,030 s each on 16 vCPUs (AMD EPYC).", "relaxation of the likeliest forms by B3LYP-D4 in C-PCM water, in PySCF, 4 runs (33 to 37 atoms): 1,594 to 3,450 s each on 16 vCPUs (AMD EPYC, Intel Xeon).", "a search by a learned potential (OrbMol-v2, with a cheap continuum), with single points and forces by B3LYP-D4 in C-PCM water in PySCF, 3 runs (36 to 37 atoms): 816 to 935 s each on 16 vCPUs (AMD EPYC).", "a search by a learned potential (OrbMol-v2, with a cheap continuum), with single points by B3LYP-D4 in C-PCM water in PySCF (3 atoms): 18 s on 8 vCPUs (AMD EPYC).", "relaxation of the likeliest forms by B3LYP-D4 in C-PCM water, in PySCF (3 atoms): 17 s on 4 vCPUs (AMD EPYC).", "vibrations by B3LYP-D4 in C-PCM water, in PySCF (3 atoms): 5 s on 4 vCPUs (AMD EPYC).", "def2-TZVPD single points in PySCF, in four functionals in SMD water, and in ωB97M-V also in C-PCM and a vacuum, 5 runs (3 to 31 atoms): 11 to 1,727 s each on 4 vCPUs (AMD EPYC, Intel Xeon).", "def2-TZVPD single points in PySCF, in four functionals in SMD water, and in ωB97M-V also in C-PCM and a vacuum, 3 runs (34 to 37 atoms): 1,077 to 1,496 s each on 8 vCPUs (AMD EPYC, Intel Xeon).", "vibrations by B3LYP-D4 in C-PCM water, in PySCF, 2 runs (30 to 31 atoms): 1,385 to 1,588 s each on 16 vCPUs (AMD EPYC).", "a search of outer waters by a learned potential (OrbMol-v2, with a cheap continuum), 2 runs (66 to 67 atoms): 1,537 to 1,571 s each on 32 vCPUs (AMD EPYC).", "relaxation with outer waters by B3LYP-D4 in C-PCM water, in PySCF, 2 runs (66 to 67 atoms): 1,187 to 1,645 s each on 32 vCPUs (AMD EPYC).", "vibrations with outer waters by B3LYP-D4 in C-PCM water, in PySCF, 10 runs (66 to 67 atoms): 2,027 to 6,013 s each on 32 vCPUs (AMD EPYC, Intel Xeon).", "def2-TZVPD single points in PySCF, in three functionals in SMD water, 2 runs (66 to 67 atoms): 1,393 to 1,737 s each on 32 vCPUs (AMD EPYC)."]}